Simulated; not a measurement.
{"formula": "C9H13Cl2CoNS2", "space_group": "P-1", "property": "magnetic ground state among collinear orders", "method": {"name": "r²SCAN+rVV10", "program": "dft", "known_error": "On insulators without a U in our tests, it told rightly whether a magnet has a net moment or is an antiferromagnet in 124 of 135, missed measured ordered moments by 0.4 μB on average, and gave an order to 9 of 22 that really have none. Its competing phases and elements may have used any of our builds. Put on one zero, their energies agreed within 0.13 meV per atom in nine of ten, but about one magnetic run in fifty ended in another state."}, "notes": ["The moments are spins alone, and a site's is that within a sphere whose radius is about 0.4 of its atom's shortest bond.", "A label such as Cl2 counts that element's sites, in the structure's order.", "Without a U, the gap in r²SCAN+rVV10 of a compound with moments on an open d shell can be several times too narrow."], "caution": "Some of these results are doubtful; see the notes after them.", "values": {"magnetic_order": "antiferromagnetic", "kind_of_order_is_decided_in_this_method": true, "net_moment_μB_per_formula_unit": 0.0, "site_moments_μB": {"N": [0.03, -0.03], "Co": [2.47, -2.47], "Cl2": [0.07, -0.07]}, "list_of_orders": [{"order": "the ground state's order (spins opposed in all of the Co–Co pairs at 3.66 Å, none at 7.40 Å and all at 7.42 Å)", "energy_meV_per_magnetic_atom": -1.9}, {"order": "spins opposed in all of the Co–Co pairs at 3.66 Å, all at 7.40 Å and none at 7.42 Å", "energy_meV_per_magnetic_atom": -1.9}, {"order": "spins opposed in all of the Co–Co pairs at 3.66 Å, all at 7.40 Å and all at 7.42 Å", "energy_meV_per_magnetic_atom": -1.9}, {"order": "spins opposed in all of the Co–Co pairs at 3.66 Å, none at 7.40 Å and none at 7.42 Å", "energy_meV_per_magnetic_atom": -1.8}, {"order": "parallel spins", "energy_meV_per_magnetic_atom": 0}]}, "structure": {"cell": {"a": 7.387, "b": 8.49, "c": 10.453, "alpha": 80.78, "beta": 83.24, "gamma": 69.13}, "sites": [["N", "2i", 0.04, 0.3161, 0.2376], ["H", "2i", 0.0781, 0.2619, 0.7683], ["H", "2i", 0.116, 0.5275, 0.525], ["H", "2i", 0.1729, 0.692, 0.0476], ["H", "2i", 0.1915, 0.0944, 0.0276], ["H", "2i", 0.2994, 0.3782, 0.6193], ["H", "2i", 0.3445, 0.3953, -0.0073], ["H", "2i", 0.4201, 0.0943, 0.0648], ["H", "2i", 0.4205, 0.5801, 0.8025], ["H", "2i", 0.4216, 0.0826, 0.3521], ["H", "2i", 0.403, 0.0799, 0.7302], ["H", "2i", 0.4134, 0.3549, 0.3096], ["H", "2i", 0.4234, 0.5614, 0.3086], ["H", "2i", 0.4626, 0.8685, 0.4151], ["Co", "2i", 0.0418, 0.8888, 0.6665], ["C", "2i", 0.0054, 0.3879, 0.7965], ["C", "2i", 0.0491, 0.5263, 0.7296], ["C", "2i", 0.137, 0.5856, 0.1017], ["C", "2i", 0.1776, 0.2895, 0.1396], ["C", "2i", 0.1923, 0.5061, 0.6131], ["C", "2i", 0.2307, 0.4222, 0.0702], ["C", "2i", 0.2707, 0.113, 0.1029], ["C", "2i", 0.4581, 0.9553, 0.326], ["C", "2i", 0.4916, 0.5699, 0.7053], ["S", "2i", 0.2714, 0.9454, 0.234], ["S", "2i", 0.3154, 0.6592, 0.5845], ["Cl", "2i", 0.0976, 0.1315, 0.5369], ["Cl", "2i", 0.185, 0.9097, 0.8503]], "relaxed_in": "r²SCAN+rVV10", "starting_structure": "a measured one from the Crystallography Open Database"}, "ground_state": {"method": "r²SCAN+rVV10", "program": "dft", "energy_above_hull_meV_per_atom": 144}, "notes_on_the_results": {"notes": ["By their coarse meshes of k-points, the list's energies can be several meV off.", "Some of its opposed spins lie within one molecule or ion, so they may only be paired there, with no long-range order.", "Spins are opposed in all of the Co–Co pairs at 3.69 Å. The spins form alternating (001) layers, 3.4 to 6.9 Å apart.", "This is the lowest state found from 17 collinear starts. The list's distances and energies, per Co, are from rougher runs with fewer k-points, on the structure relaxed from parallel spins. With the two compared states relaxed and with the full k-points, this state lies 2.5 meV per Co below parallel spins. The list leaves out further states, from −1.3 up."]}}